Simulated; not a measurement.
{"material": "amorphous Y₂O₃ on monolayer MoTe₂", "family": "amorphous insulators on monolayer channels", "design": {"channel": "MoTe2", "host": "Y", "guest": null, "share": 0.2, "nitrogen": 0}, "what": "band alignment of amorphous Y₂O₃ and monolayer MoTe₂, as the mean of 15 stacks", "method": "A stack is periodic, with one perfect trigonal prismatic sheet of 12 formula units between the two faces of a film of the insulator. The film was melted and quenched alone by the learned potential PET-MAD, with every mass set to 25 u, and four hydrogens on each face, which extra anions balance (two H₂O in an oxide). Restraints kept it within 21 Å, the anions apart, and each hydrogen on an anion near its face. That potential, with D3's dispersion, laid the sheet on the film and set the stack's height. Then r²SCAN+rVV10 relaxed its atoms for up to about eight steps at Γ, and r²SCAN at one other k-point lined up the sheet and the film's middle by the potentials at their atoms. The insulator's edges are medians over 6 cells of the glass alone, which PET-MAD quenched and r²SCAN relaxed. They are from PBE0 with 1/ε∞ of exact exchange, in one snapshot of PET-MAD's zero-point and 300 K vibrations. The sheet is cut from the 2H crystal, as r²SCAN+rVV10 relaxes that. Its edges are the free sheet's in HSE06, each moved as spin–orbit coupling moves r²SCAN's. The code is our DFT code, but for the crystal, the spin–orbit shifts and the glass's ε∞, which are VASP's. The optical permittivity is from r²SCAN in VASP.", "check_against_measurements": {"summary": "This method failed its check, against 20 barriers for holes by photoemission on MoS₂ and WS₂ of one or more layers. A change of insulator was 1.31 eV off (root mean square), where 0.5 was allowed and predicting no change gives 1.28. The values were 1.0 eV off, and the worst, one each of TiO₂ and ZnO, 2.5 eV. Three changes of channel on silica were 0.95 eV off, against 0.57. Six conduction edges by internal photoemission were from 0.4 eV too low to 1.4 eV too high. These figures are from before hydrogen was tethered to the anions in the melt. The channel's gap, which the barrier for electrons subtracts, is unchecked, as are the density, the permittivity and the bonds.", "properties": {}}, "caveats": ["The barriers rest on the dipoles of the film's faces, which the potential and the assumed amount of hydrogen set, and the standard errors leave that out. The potential feels no long-range field, and nothing keeps a film unpolarised. So a stack's barriers are for the film's middle, between faces whose own can differ by 2 eV. An insulator that is grown on a sheet may meet it quite differently, and its screening of the sheet's gap isn't included.", "A stack has a gap if r²SCAN gives it over 0.3 eV at its one k-point. The others are averaged in, and the mean is unsound if they are the majority.", "By our own rule, a cell is partly crystallised if its cations' strongest Bragg peak is over half a perfect crystal's. Glassy ones have 0.15 to 0.4 of it, and some lie between.", "The hybrid's gaps of these glasses can miss those of real films by about 2 eV either way. Silica's is 9.9 eV against a measured 8.9 (Afanas'ev and Stesmans, 2000).", "The quick quench leaves defects in some films, such as molecules of water, or silicon with under four anions."], "percent_of_stacks_with_a_gap": 100.0, "channel_gap_ev": 1.373, "values": {"electron_barrier_ev": 2.704, "hole_barrier_ev": 1.387, "insulator_gap_ev": 5.464, "density_g_cm3": 4.997, "optical_permittivity": 3.81}, "standard_errors_of_sampling": {"electron_barrier_ev": 0.086, "hole_barrier_ev": 0.067, "insulator_gap_ev": 0.091, "density_g_cm3": 0.03, "optical_permittivity": 0.018}, "standard_deviation_between_stacks_ev": 0.228, "with_the_glass_edges_from": {"r2scan": {"electron_barrier_ev": 2.04, "hole_barrier_ev": 0.346}, "hse06": {"electron_barrier_ev": 2.311, "hole_barrier_ev": 1.071}, "dielectric_dependent_pbe0_at_rest": {"electron_barrier_ev": 2.689, "hole_barrier_ev": 1.547}}, "partly_crystallised_but_counted_with_the_rest": {"stacks": "2 of 15", "cells_of_the_glass": "3 of 6"}, "estimate_for_four_sheets": {"how": "No such stack was calculated. Four free sheets' edges are placed by the potentials at their outermost sheet's atoms, in the monolayer's line-up. They are from a 6×6 k-mesh, which can widen the gap by about 0.1 eV.", "electron_barrier_ev": 2.724, "hole_barrier_ev": 1.38, "channel_gap_ev": 1.36}, "definitions": "The barrier for holes is the channel's valence edge less the insulator's, and that for electrons is the insulator's conduction edge less the channel's. By our own rule, the glass's valence edge passes over one filled level for every 20 anions, which in oxides usually puts it 0.2 to 0.7 eV under the highest, and with nitrogen can put it further. Its conduction edge passes over up to as many empty levels that are spread over fewer than ten atoms.", "run_times": ["r²SCAN and HSE06 on the channel in our DFT code, 2 runs (3 to 12 atoms): 17 to 235 s each on 16 vCPUs (AMD EPYC, Intel Xeon).", "melt, quench and vibrations of the glass with PET-MAD, 6 runs (100 atoms): 794 to 1,457 s each on 4 vCPUs (AMD EPYC, Intel Xeon).", "r²SCAN relaxation of the glass in our DFT code, 6 runs (100 atoms): 71 to 793 s each on 16 vCPUs (AMD EPYC, Intel Xeon).", "levels of the glass in our DFT code, once with HSE06 and twice with dielectric-dependent PBE0, 6 runs (100 atoms): 268 to 374 s each on 16 vCPUs (AMD EPYC, Intel Xeon).", "melt and quench of the film with PET-MAD, 16 runs (147 atoms): 976 to 3,776 s each on 4 vCPUs (AMD EPYC, Intel Xeon).", "relaxation of the sheet on the film with PET-MAD and D3, 16 runs (183 atoms): 474 to 769 s each on 4 vCPUs (AMD EPYC).", "r²SCAN+rVV10 relaxation of the stack in our DFT code, 15 runs (183 atoms): 103 to 216 s each on 16 vCPUs (AMD EPYC, Intel Xeon).", "r²SCAN+rVV10 relaxation of the stack in our DFT code, with no result as it stopped with an error, 2 runs: 3,392 to 3,500 s each on 16 vCPUs (AMD EPYC)."]}